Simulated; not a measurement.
{"formula": "Tl3IrCl6", "space_group": "P2_1/c", "property": "relaxed structure and formation energy", "method": {"name": "r²SCAN+rVV10", "program": "our DFT code"}, "notes": ["The values with spin–orbit coupling rest on a further run, with no atom moved. All the others leave it out. In our tests on six compounds, our DFT code and VASP differed by 0.01 eV per atom on average in the coupling's effect on the formation energy.", "The hull is built from a list of measured and predicted phases of these elements, in the same method. Most of those were relaxed by a learned potential and then loosely by DFT, which in a few left the potential's cell as it was.", "In our tests the cohesive energies of 22 transition metals missed by 0.4 eV per atom on average, and a compound carries its elements' errors in proportion.", "Without spin–orbit coupling, which lowers free atoms of Tl, Pb, Bi and Po, the cohesive energy is too high.", "A label such as Tl1 counts that element's sites, in the structure's order.", "The formation energy is relative to hcp Tl, fcc Ir and Cl₂ molecules.", "In our tests on compounds of Rh, Ir, Pd, Pt or Au with oxygen or a halogen, the gap in r²SCAN+rVV10 was typically 30 to 50% narrower than HSE06's, which may itself be too wide.", "With spin–orbit coupling a gap in r²SCAN+rVV10 is usually too narrow, so it needn't be nearer the real one than the gap without."], "values": {"formation_energy_eV_per_atom": -1.034, "energy_above_hull_meV_per_atom": 33, "cohesive_energy_eV_per_atom": 3.29, "band_gap_eV": 1.81, "gap_is_direct": true, "least_direct_gap_eV": 1.81, "density_g_per_cm3": 6.18, "volume_Å3_per_atom": 27.37, "magnetic_order": "none", "formation_energy_with_spin_orbit_eV_per_atom": -0.987, "band_gap_with_spin_orbit_eV": 1.6, "least_direct_gap_with_spin_orbit_eV": 1.62, "dimensions_of_bonding": 3, "is_polar": false, "nearest_neighbours_Å": {"Ir–Cl": 2.35, "Tl–Cl": 3.06}, "neighbours": {"Tl1": "6 Cl (2 at 3.06, 2 at 3.11 and 2 at 3.13 Å) [TlCl₆ octahedron, angles 76 to 104°]", "Tl2": "8 Cl at 3.13 to 3.73 Å [1 more Cl at 3.91 Å]", "Ir": "6 Cl (2 at 2.35 and 4 at 2.36 Å) [IrCl₆ octahedron]", "Cl1": "1 Ir at 2.36 Å and 4 Tl at 3.13 to 3.47 Å", "Cl2": "1 Ir at 2.36 Å and 4 Tl (3 at 3.11 to 3.28 and 1 at 3.73 Å)", "Cl3": "1 Ir at 2.35 Å and 3 Tl (1 at 3.06, 1 at 3.13 and 1 at 3.16 Å)"}, "shortest_distances_of_other_pairs_Å": {"Tl–Tl": 3.85}, "lowest_mixture_of_other_formulas": [{"formula": "Tl3Ir2Cl9", "space_group": "P6_3/mmc", "share_of_atoms": 0.7, "formation_energy_eV_per_atom": -0.982, "structure_is_by_analogy": true}, {"formula": "TlCl", "space_group": "Pm-3m", "share_of_atoms": 0.3, "formation_energy_eV_per_atom": -1.214, "structure_is_from": "the Materials Project"}], "energy_above_that_mixture_meV_per_atom": 18}, "structure": {"cell": {"a": 6.669, "b": 8.008, "c": 11.875, "beta": 120.32}, "sites": [["Tl", "2a", 0, 0, 0], ["Tl", "4e", 0.2014, 0.0814, 0.7531], ["Ir", "2d", 0.5, 0, 0.5], ["Cl", "4e", 0.1713, 0.1464, 0.4719], ["Cl", "4e", 0.2952, 0.7549, 0.9398], ["Cl", "4e", 0.3917, 0.0506, 0.2816]], "relaxed_in": "r²SCAN+rVV10", "before_relaxation": {"source": "a calculated one from the Alexandria database", "space_group": "P2_1/c", "cell": {"a": 7.103, "b": 7.966, "c": 12.584, "beta": 122.88}, "sites": [["Tl", "2a", 0, 0, 0], ["Tl", "4e", 0.2157, 0.065, 0.743], ["Ir", "2d", 0.5, 0, 0.5], ["Cl", "4e", 0.1922, 0.1569, 0.4717], ["Cl", "4e", 0.28, 0.7487, 0.9383], ["Cl", "4e", 0.3817, 0.0498, 0.2868]]}}, "notes_on_the_results": {"notes": ["DFT reaches this structure both by itself and after a learned potential has taken the relaxation's first steps. No distortion of lower symmetry was looked for, except any that an order of spins or orbitals brings, so the crystal may be unstable against one.", "Through its 6 Cl, Tl1 shares faces with 2 Tl, edges with 4 Tl, and corners with 2 Tl (Tl–Cl–Tl 116°) and 6 Ir. Through its 8 Cl, Tl2 shares faces with 1 Tl and 1 Ir, edges with 6 Tl and 2 Ir, and corners with 7 Tl and 1 Ir. Through its 6 Cl, Ir shares faces with 2 Tl, edges with 4 Tl, and corners with 8 Tl.", "The crystal lies 33 meV per atom above another structure of this formula, one built by analogy with a form of K₃IrCl₆, in space group P2_1/c too but with its atoms arranged differently. That structure has a formation energy of −1.067 eV per atom and 26.5 Å³ per atom, and is listed with 40 atoms in its primitive cell. On its own mesh of k-points, that structure's gap is 2.0 eV in r²SCAN+rVV10.", "No moments survive from a start with parallel spins.", "The band gap is direct, at the zone-boundary point k = (0.5, 0, 0). Here k is in the reciprocal axes of the conventional cell."], "on_the_method": {"known_error": "On compounds with a large volume per atom in our tests, it missed measured formation enthalpies by 0.06 eV per atom and volumes by 1.7% on average. Its competing phases and elements may have used any of our builds. Put on one zero, their energies agreed within 0.13 meV per atom in nine of ten, but about one magnetic run in fifty ended in another state."}}, "run_times": {"relaxation_and_ground_state": ["The learned potential PET-MAD, first guess at the structure, which DFT may not use (20 atoms): 21 s on 4 vCPUs (AMD EPYC).", "Our DFT code, r²SCAN+rVV10 single point, 3 runs (20 atoms): from 11 s (12 k-points) to 27 s (24 k-points, spin-polarised) on 4 vCPUs (Intel Xeon 6975P-C), summing to 57 s.", "Our DFT code, r²SCAN+rVV10 relaxation, 4 runs (20 atoms): from 18 s (12 k-points, 2 steps) to 1.7 min (24 k-points, 8 steps) on 4 vCPUs (Intel Xeon), summing to 3.0 min.", "Our DFT code, r²SCAN+rVV10 single point with band energies, 2 runs (20 atoms, 24 k-points): 18 s (bands at 31 k-points) and 24 s (bands at 52 k-points) on 4 vCPUs.", "Our DFT code, r²SCAN+rVV10+SOC single point with band energies (20 atoms, 12 k-points, bands at 12 k-points): 68 s on 4 vCPUs (Intel Xeon Platinum 8488C).", "Our DFT code, r²SCAN+rVV10+SOC single point with band energies (20 atoms, 12 k-points, with a search for the band edges over many further k-points): 3 s on one H100 GPU.", "Together these used 24 vCPU-minutes and 3 s of an H100."]}}